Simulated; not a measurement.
{"formula": "AlZr4N3", "space_group": "P6_3/mmc", "property": "band gap", "method": {"name": "HSE06, without phonons or spin–orbit coupling", "program": "dft", "known_error": "In our tests HSE06 closed several narrow gaps, of up to 0.3 eV, and an optical one of 0.75 eV. A zero can also be false where the real crystal has a lower symmetry."}, "notes": ["The calculation keeps the crystal's symmetry, so it could miss a gap that needs orbitals or charges to order, or atoms to pair."], "structure": {"cell": {"a": 3.238, "c": 25.047}, "sites": [["Al", "2c", "1/3", "2/3", 0.25], ["Zr", "4e", 0, 0, 0.1572], ["Zr", "4f", "1/3", "2/3", 0.0547], ["N", "2a", 0, 0, 0], ["N", "4f", "1/3", "2/3", 0.6053]], "relaxed_in": "r²SCAN", "starting_structure": "a calculated one from the Open Quantum Materials Database"}, "values": {"band_gap_eV": 0.0}, "ground_state": {"method": "r²SCAN", "program": "dft", "energy_above_hull_meV_per_atom": 22, "band_gap_eV": 0.0, "magnetic_order": "none"}, "notes_on_the_results": {"notes": ["The valence and conduction bands overlap, by at least 0.66 eV."]}, "run_times": {"this_property": ["HSE06 single point with band energies (16 atoms, 162 k-points, bands at 7 k-points): 4.7 min on 16 vCPUs (AMD EPYC)."]}}